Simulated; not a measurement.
{"formula": "CoSi2", "space_group": "Fm-3m", "property": "sound speeds, the Debye temperature, and rough estimates of the thermal conductivity", "method": {"name": "Christoffel's equation for sound, starting from the crystal as relaxed in r²SCAN", "program": "dft", "run_in": "r²SCAN", "by_quantity": ["Debye temperature, longitudinal speed of sound, transverse speed of sound: r²SCAN, from the elastic constants"], "in_general": "The elastic constants, from strained cells in the ground state's own method, give the speeds and the Debye temperature. Cahill's model gives the conductivity of a glass, and Slack's formula a rough one for the crystal, with no scattering calculated and the anharmonicity guessed from Poisson's ratio. In our test on 51 measured crystals, with r²SCAN's elastic constants, Slack's was typically off by a factor of 2.6, either way. The ground state's own program gives the stresses. Our own scripts fit the elastic constants to them, and apply the published formulas."}, "values": {"longitudinal_sound_speed_of_a_polycrystal_in_km/s": 7.73, "shear_sound_speed_of_a_polycrystal_in_km/s": 3.95, "Debye_mean_of_the_sound_speeds_in_km/s": 4.4, "highest_sound_speed_in_any_direction_in_km/s": 8.13, "lowest_sound_speed_in_any_direction_in_km/s": 3.25, "acoustic_impedance_of_a_polycrystal_in_MRayl": 39.4, "Debye_temperature_from_the_elastic_constants_in_K": 564, "least_lattice_thermal_conductivity_at_300_K_by_Cahill's_model_in_W/(m_K)": 1.26, "lattice_thermal_conductivity_at_300_K_by_Slack's_formula_in_W/(m_K)": null}, "structure": {"cell": {"a": 5.315}, "sites": [["Co", "4a", 0, 0, 0], ["Si", "8c", 0.25, 0.25, 0.25]], "relaxed_in": "r²SCAN", "starting_structure": "a measured one from the Crystallography Open Database"}, "notes_on_the_results": {"notes": ["Sound, from the elastic constants by the DFT code's r²SCAN: in a polycrystal 7.73 km/s lengthwise and 3.95 in shear, from a bulk modulus of 198 GPa, a shear modulus of 79.6 GPa and a density of 5.09 g/cm³. Its acoustic impedance is 39.4 MRayl.", "The three waves' speeds in km/s are 7.28, 4.51 and 4.51 along a. Over all directions they range from 3.25 to 8.13.", "Debye temperature: 564 K, from a mean speed of 4.40 km/s, which is over the single crystal's directions and weights the slowest waves most.", "Cahill's model gives 1.26 W/(m K) at 300 K for the conductivity that its lattice would have as a glass, which is roughly the least that it could have.", "In r²SCAN it is a metal, whose electrons carry and scatter heat, so Slack's estimate is left out."]}, "run_times": {"this_calculation": ["r²SCAN relaxation in a fixed cell for the elastic constants, 2 runs (3 atoms, 20×20×20 k-mesh, 4 steps): 15 to 29 s each on 16 vCPUs (Intel Xeon)."]}}